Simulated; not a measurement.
{"property": "formation energy and charge levels of a defect in a 2D semiconductor or insulator", "host": "monolayer MoTe₂ (2H)", "formula": "MoTe2", "defect": "Hf on a site of Te", "symbol": "Hf_Te", "series": ["Atoms on a site of Te, in monolayer MoTe₂, with what is put in changing", "Monolayers with Hf on the site of an anion, with the host changing"], "method": "Plane-wave PAW DFT in our DFT code, on a free-standing monolayer that repeats only in its plane, with no symmetry and no vibrations. r²SCAN+rVV10 made 93 rough relaxations in a cell of 36 sites at one k-point, from different sites, remade bonds, random moves and net spins, and from the lowest neutral shapes among 120 relaxations in the learned potential PET-MAD and in another. r²SCAN+rVV10 relaxed the lowest few at each charge in the main cell of 108 sites at Γ, and HSE06, which has no dispersion here, relaxed the lowest few of those, and each charge's shape at the next. r²SCAN+rVV10 also tried HSE06's lowest. rev-vdW-DF2 relaxed only r²SCAN+rVV10's lowest, or failing that HSE06's. Each of these three functionals has its own lattice, which is held. Forces were brought under 0.025 eV/Å. The charges from −2 to +2 were tried. The screened hybrid is a single point on HSE06's structure. It is r²SCAN with a share of exact exchange that follows the sheet's calculated screening, from 5% at short range to 100% at long range. Spin–orbit coupling is only in the values that name it, which are single points with any moment along the normal. Each listed charge's lowest state in the main cell was tested by our DFT code's search for lower electronic states. A charged cell is corrected to a lone defect by our own form of the dielectric-slab correction (after Komsa and others, Phys. Rev. X 4, 031044), with r²SCAN+rVV10's static polarisabilities and the far atoms' potentials. The large cell has 243 sites.", "lab_check_and_known_error": "This kind missed its lab check for levels, sites and ionisation energies, and passed it for the type of doping. The levels were measured by tunnelling in Mo and W dichalcogenides on substrates, while these sheets are free, and are themselves uncertain by 0.1 to 0.35 eV. With spin–orbit shifts added, HSE06's one-electron levels missed 21 measured depths by 0.30 eV on average (14% of the gap, against a mark of 10%), mostly by being shallower, and ordered 87% of clearly different pairs rightly. Its charge transition levels missed 12 by 0.29 eV (15%), the screened hybrid's by 0.27 (14%), and both ordered only 55% rightly. HSE06 had the measured type of doping in 24 of 26 cases, and the site, shape or spin in 10 of 14, some of them measured on thicker crystals, and two hosts' ionisation energies missed by 3% on average. Before doubtful measurements were set aside those were 25 of 29, 10 of 15 and, for three hosts, 6%. No formation energy was checked against a measurement. In r²SCAN+rVV10, and mostly in Mo and W dichalcogenides, a cell about twice as large moved formation energies and levels by 0.02 eV on average (under 1% of the mean energy or gap), though a shallow carrier's can move by 0.2. In that functional VASP repeated 49 formation energies to 0.02 eV on average (0.7% of their mean size), and 99 levels to under 0.01 eV (0.3% of the gap). In 59 cases from across this kind, a search with three times the starts found an HSE06 state that was over 0.1 eV lower (4% of a typical gap) at 10 of 195 charges, by up to 0.85 eV, though at none in a Mo or W dichalcogenide.", "definitions": "A defect counts as named while its guests stay near their sites and no other atom leaves its own by most of a bond. Other defects of the same atoms, such as swaps, weren't searched in full. Charge transition levels are thermodynamic, between the lowest shapes and spins found at each charge, and include the weakly screened energy of charging a sheet in vacuum. Of the band gaps, only the screened hybrid's and G₀W₀'s have that energy too, so a level just beyond another method's edge (a negative depth) can be inside a free sheet's gap. The screened hybrid's depths can be a few tenths of an eV too large, as its gap is mostly wider than G₀W₀'s and lacks spin–orbit coupling. A substrate or a dielectric would narrow the gap, and make donors and acceptors shallower. A carrier spreads over the cell if its mean weight on the outer half of the atoms is over 60% of that on all. A charge that is only such a carrier isn't counted, and a method that doesn't hold a charge has no value for its levels. A defect that is positive at mid-gap acts as a donor, and one that is negative as an acceptor, while a neutral one may still be a deep trap. There two charges are given where a level lies within 0.1 eV, and a neutral defect's spread carrier counts as given up. The screening length is 2π times the in-plane polarisability. One-electron levels are Kohn–Sham eigenvalues above that method's valence band, aligned by the far atoms with no charge correction. They're among the ten bands on either side of the last filled one, less those that spread over the cell. Without spin or spin–orbit coupling each holds two electrons. HSE06's solid reservoirs have r²SCAN+rVV10's cells, which are scaled to its own minimum unless they hold layers, chains or molecules. In a limit that is rich in one of the host's elements, the monolayer sets the other's, and no further compound is considered. A method in which the monolayer is unstable against its elements has no such limits. Heights count from the bent sheet, and nearest atoms are in Å from the defect's middle, with z along the normal. Moments are Hirshfeld's. A small v is a vacancy.", "notes": ["In HSE06 the level to the charge +2 lies well inside the valence band, and isn't listed.", "In HSE06 the level to the charge -2 lies well inside the conduction band, and isn't listed.", "In HSE06 the charge +1 is stable over less than 0.15 eV, which is within the method's error.", "In the screened hybrid the charge -1 is stable over less than 0.15 eV, which is within the method's error."], "host_values": {"lattice_constants_Å": {"HSE06": [3.512], "r²SCAN+rVV10": [3.54], "rev-vdW-DF2": [3.538]}, "bonds_in_HSE06_Å": {"Mo–Te": [2.7]}, "band_gap_eV": {"HSE06": 1.57, "screened hybrid": 1.9, "r²SCAN+rVV10": 1.17, "rev-vdW-DF2": 1.11, "r²SCAN+rVV10 with spin–orbit coupling": 1.04, "G₀W₀ from r²SCAN, on HSE06's structure": 1.67}, "valence_band_from_the_vacuum_eV": {"HSE06": -5.22, "screened hybrid": -5.4, "r²SCAN+rVV10": -5.08, "rev-vdW-DF2": -5.08, "r²SCAN+rVV10 with spin–orbit coupling": -4.95}, "static_screening_length_in_r²SCAN+rVV10_Å": 67.6, "carriers_trapped_by_the_perfect_sheet": {"about": "In the same cells and methods, the sheet with no defect was searched for a pair of holes or of electrons that traps itself, from joined atoms and broken bonds, and in HSE06 for a single carrier, from a few distortions. A positive depth means that they are lower trapped than in the band, and a negative one that the state is metastable. No barrier to trapping was calculated, and none of this was checked against a measurement.", "states": [{"carriers": "an electron", "structure_in_HSE06": "No bond is made or broken. The largest moment is 0.78 μB, on Mo.", "transition": "(0/-1)", "below_the_conduction_band_eV": {"HSE06": -0.06, "screened hybrid": 0.02}}, {"carriers": "two electrons", "structure_in_HSE06": "No bond is made or broken. The largest moment is 0.80 μB, on Mo.", "transition": "(0/-2)", "below_the_conduction_band_eV": {"HSE06": -0.33, "screened hybrid": -0.24}}]}, "formation_energy_eV_per_formula_unit": {"HSE06": -1.0, "r²SCAN+rVV10": -0.66, "rev-vdW-DF2": -0.53}}, "formation_energy_when_neutral_eV": {"from hcp Hf and solid Te (P3_121)": {"HSE06": 2.02, "r²SCAN+rVV10": 2.13, "rev-vdW-DF2": 1.97, "r²SCAN+rVV10 in the large cell": 2.12}, "on the two limits": "They are lower bounds, since a guest's own compounds with the host's elements may form first, which can raise them by several eV.", "Mo-rich, with Hf from hcp Hf": {"HSE06": 1.52, "r²SCAN+rVV10": 1.8, "rev-vdW-DF2": 1.71}, "Te-rich, with Hf from hcp Hf": {"HSE06": 2.02, "r²SCAN+rVV10": 2.13, "rev-vdW-DF2": 1.97}}, "charge_with_the_Fermi_level_at_mid_gap": {"HSE06": "0", "screened hybrid": "0", "r²SCAN+rVV10": "0", "rev-vdW-DF2": "0"}, "charges_stable_within_the_gap": {"HSE06": [1, 0, -1], "screened hybrid": [1, 0, -1]}, "charge_transition_levels": [{"transition": "(+1/0)", "from_the_vacuum_eV": {"HSE06": -5.09, "screened hybrid": -5.04, "r²SCAN+rVV10": -5.1, "rev-vdW-DF2": -5.13, "r²SCAN+rVV10 with spin–orbit coupling": -5.07, "r²SCAN+rVV10 in the large cell": -5.1}, "above_the_valence_band_eV": {"HSE06": 0.12, "screened hybrid": 0.36, "r²SCAN+rVV10": -0.02, "rev-vdW-DF2": -0.05, "r²SCAN+rVV10 with spin–orbit coupling": -0.12, "r²SCAN+rVV10 in the large cell": -0.02}, "below_the_conduction_band_eV": {"HSE06": 1.44, "screened hybrid": 1.55, "r²SCAN+rVV10": 1.19, "rev-vdW-DF2": 1.16, "r²SCAN+rVV10 with spin–orbit coupling": 1.16, "r²SCAN+rVV10 in the large cell": 1.2}}, {"transition": "(0/-1)", "caution": "Some of these results are doubtful; see the notes after them.", "from_the_vacuum_eV": {"HSE06": -3.82, "screened hybrid": -3.7, "r²SCAN+rVV10": -3.8, "rev-vdW-DF2": -3.72, "r²SCAN+rVV10 with spin–orbit coupling": -3.8, "r²SCAN+rVV10 in the large cell": -3.79}, "above_the_valence_band_eV": {"HSE06": 1.39, "screened hybrid": 1.7, "r²SCAN+rVV10": 1.27, "rev-vdW-DF2": 1.36, "r²SCAN+rVV10 with spin–orbit coupling": 1.15, "r²SCAN+rVV10 in the large cell": 1.28}, "below_the_conduction_band_eV": {"HSE06": 0.18, "screened hybrid": 0.2, "r²SCAN+rVV10": -0.1, "rev-vdW-DF2": -0.26, "r²SCAN+rVV10 with spin–orbit coupling": -0.11, "r²SCAN+rVV10 in the large cell": -0.11}, "notes_on_the_results": {"caution": ["In the screened hybrid the perfect sheet's own level for trapped electrons is deeper than this one or within 0.2 eV of it, so in this step the defect holds them little better, if at all. At the charge -1 the same atoms were 0.8 eV lower as another defect, in r²SCAN+rVV10's rough search, though against the neutral state the counted one then gained most of that in the main cell."]}}], "agreement_of_the_methods": "HSE06, r²SCAN+rVV10 and rev-vdW-DF2 agree on the sign of the formation energy from the elements, and span 0.16 eV, or 8% of the largest. HSE06, screened hybrid, r²SCAN+rVV10 and rev-vdW-DF2 agree on its charge at mid-gap. From the vacuum, the 4 functionals' (+1/0) levels span 0.09 eV, or 6% of HSE06's gap. From the vacuum, the 4 functionals' (0/-1) levels span 0.12 eV, or 8% of HSE06's gap.", "states": [{"charge": 1, "method": "HSE06", "net_spin_μB": 1, "structure": "One Hf lies 0.20 Å sideways from a site of Te, with 3 Mo at 2.63 and 2.75 (×2) Å and 7 Te at 3.21, 3.23, 3.35, 3.38, 3.58 (×2) and 3.75 Å.", "largest_moments_μB": ["Mo 0.41", "Mo 0.38", "Hf 0.11", "Mo -0.07", "Mo -0.07", "Mo -0.06", "Te 0.06"], "Bader_charges_e": ["Hf +1.25"], "one_electron_levels_in_the_gap_eV": {"HSE06": ["0.70: down, empty, 55% on Mo, 30% on Te, 15% on Hf"], "r²SCAN+rVV10 with spin–orbit coupling": ["0.26: empty"]}, "charge_correction_eV": 0.68, "nearest_atoms": ["Hf 0.00 0.00 1.68", "Mo 0.01 -1.78 -0.25", "Mo 1.64 1.21 -0.17", "Mo -1.61 1.21 -0.18", "Te -1.68 -2.74 1.70", "Te 1.71 -2.74 1.70", "Te -3.34 0.19 1.70", "Te 3.37 0.19 1.70", "Te -1.66 3.16 1.71", "Te 1.69 3.16 1.71", "Te 0.01 0.21 -2.07"]}, {"charge": 0, "method": "HSE06", "net_spin_μB": 0, "structure": "One Hf lies 0.05 Å inwards from a site of Te, with 3 Mo at 2.69 Å and 7 Te at 3.40 (×6) and 3.66 Å.", "Bader_charges_e": ["Hf +1.24"], "one_electron_levels_in_the_gap_eV": {"HSE06": ["0.10 (×2): filled, 69% on Mo, 25% on Te, 6% on Hf"], "r²SCAN+rVV10 with spin–orbit coupling": ["0.10 (×2): filled"]}, "nearest_atoms": ["Hf 0.00 0.00 1.63", "Mo 0.00 -1.97 -0.20", "Mo 1.71 0.99 -0.20", "Mo -1.71 0.99 -0.20", "Te 1.71 -2.93 1.70", "Te -1.71 -2.93 1.70", "Te 3.39 -0.01 1.70", "Te -1.68 2.95 1.70", "Te -3.40 -0.01 1.70", "Te 1.68 2.95 1.70", "Te 0.00 0.00 -2.03"], "next_states_found": [{"higher_by_eV": {"HSE06": 0.0}, "net_spin_μB": 0, "structure": "One Hf lies 0.40 Å inwards from a site of Te, with 3 Mo at 2.73 Å and 7 Te at 2.95 and 3.48 (×6) Å."}]}, {"charge": -1, "method": "HSE06", "net_spin_μB": 1, "structure": "One Hf lies 0.45 Å inwards and 0.31 Å sideways from a site of Te, with 3 Mo at 2.70 (×2) and 2.82 Å and 7 Te at 2.90, 3.20, 3.22, 3.58 (×2) and 3.72 (×2) Å.", "largest_moments_μB": ["Mo 0.53", "Mo 0.50", "Mo 0.11", "Mo 0.10", "Mo -0.08", "Mo -0.08", "Mo -0.07"], "Bader_charges_e": ["Hf +1.38"], "one_electron_levels_in_the_gap_eV": {"HSE06": ["0.61: up, filled, 70% on Mo, 25% on Te", "0.09: down, filled, 70% on Mo, 24% on Te, 6% on Hf", "0.19: down, filled, 64% on Mo, 31% on Te, 5% on Hf"], "r²SCAN+rVV10 with spin–orbit coupling": ["0.03: filled", "0.11: filled", "0.58: filled"]}, "charge_correction_eV": 0.6, "nearest_atoms": ["Hf 0.00 0.00 1.27", "Mo 0.36 -2.23 -0.20", "Mo -1.76 1.42 -0.20", "Mo 2.14 1.23 -0.09", "Te 0.19 0.11 -1.62", "Te -1.46 -2.81 1.74", "Te -3.18 0.15 1.75", "Te 1.94 3.14 1.78", "Te 3.69 0.12 1.78", "Te -1.50 3.21 1.77", "Te 2.04 -2.90 1.77", "Mo -3.25 -1.86 -0.07"], "next_states_found": [{"higher_by_eV": {"HSE06": 1.07}, "net_spin_μB": 1, "structure": "One Mo lies 0.51 Å from the sheet's middle plane, in a hollow, with 1 Hf at 2.60 Å, 2 Mo at 2.60 and 2.68 Å and 6 Te at 2.68 (×2), 2.75, 2.81, 2.98 and 3.13 Å. One Hf lies 0.77 Å inwards and 1.34 Å sideways from a site of Te, with 4 Mo at 2.60, 2.91, 3.05 and 3.50 Å and 5 Te at 2.79, 2.91 (×2), 3.14 and 3.57 Å. A site of Mo is empty, and around it Te–Te is 3.53 (×2), 3.60, 3.62, 3.70 and 4.29 Å, against 3.51 and 3.57 Å in the perfect sheet. Those two sites are 2.71 Å apart. Of the host's atoms, these have drawn together: Mo–Mo from 3.51 to 3.12 Å. The sheet bends by 0.3 Å across the cell. Its moments are opposed (a broken-symmetry state), so this isn't a true gap between multiplets."}]}], "lowest_neutral_shapes_of_the_search": [{"method": "r²SCAN+rVV10, roughly, in the small cell", "above_the_lowest_eV": 0.0, "net_spin_μB": 0, "structure": "One Hf lies 0.41 Å inwards and 0.18 Å sideways from a site of Te, with 3 Mo at 2.72 (×2) and 2.78 Å and 7 Te at 2.94, 3.34 (×2), 3.52 (×2) and 3.67 (×2) Å."}, {"method": "r²SCAN+rVV10, roughly, in the small cell", "above_the_lowest_eV": 0.05, "net_spin_μB": 0, "structure": "One Hf lies on a site of Te, with 3 Mo at 2.69 Å and 7 Te at 3.42 (×4), 3.44 (×2) and 3.67 Å."}, {"method": "r²SCAN+rVV10, roughly, in the small cell", "above_the_lowest_eV": 1.41, "net_spin_μB": 0, "structure": "One Mo lies 0.13 Å from the sheet's middle plane, in a hollow, with 2 Mo at 2.62 Å, 6 Te at 2.71 (×4), 2.88 and 2.94 Å and 1 Hf at 3.31 Å. One Hf lies 0.56 Å inwards and 0.59 Å sideways from a site of Te, with 5 Te at 2.73, 3.00, 3.02, 3.59 and 3.64 Å and 3 Mo at 2.74, 2.76 and 3.31 Å. A site of Mo is empty, and around it Te–Te is 3.45 (×2), 3.63 (×2), 3.67 and 4.01 Å, against 3.54 and 3.59 Å in the perfect sheet. Those two sites are 2.72 Å apart. Of the host's atoms, these have drawn together: Mo–Mo from 3.54 to 3.18 Å (×2)."}, {"method": "r²SCAN+rVV10, roughly, in the small cell", "above_the_lowest_eV": 1.74, "net_spin_μB": 2, "structure": "One Mo lies 0.37 Å from the sheet's middle plane, in a hollow, with 3 Mo at 2.59, 2.74 and 3.62 Å, 1 Hf at 2.63 Å and 6 Te at 2.67, 2.70, 2.80, 2.97 (×2) and 3.18 Å. One Hf lies 1.18 Å along the normal and 1.16 Å sideways from a site of Mo, with 3 Mo at 2.63, 2.93 and 3.04 Å and 4 Te at 2.73, 2.88, 2.90 and 3.08 Å. From it, that site's other neighbours are 2 Te at 3.94 and 4.70 Å. A site of Te is empty, and around it Mo–Mo is 3.12 Å, against 3.54 Å in the perfect sheet. Those two sites are 2.72 Å apart. Of the host's atoms, these have drawn together: Mo–Mo from 3.54 to 3.12 Å. The sheet bends by 0.2 Å across the cell."}], "run_times": ["r²SCAN+rVV10 single point in our DFT code (36 atoms): 14 s on 4 vCPUs (AMD EPYC).", "r²SCAN+rVV10 rough relaxations of the search, up to eight in turn, in our DFT code, 19 runs (36 atoms): 153 to 4,822 s each on 4 vCPUs (AMD EPYC, Intel Xeon).", "relaxations with a learned potential, and not DFT (36 atoms): 20 s on one shared H100.", "relaxations with the learned potential PET-MAD, and not DFT (36 atoms): 94 s on 16 vCPUs (AMD EPYC).", "r²SCAN+rVV10 single point in our DFT code, 7 runs (108 atoms): 43 to 695 s each on 16 vCPUs (AMD EPYC, AMD EPYC 9755, Intel Xeon).", "r²SCAN+rVV10 relaxation in our DFT code, 14 runs (108 atoms): 88 to 941 s each on 16 vCPUs (AMD EPYC, Intel Xeon).", "HSE06 single point in our DFT code (108 atoms): 14 s on one H100.", "HSE06 relaxation in our DFT code, 19 runs (108 atoms): 14 to 69 s each on one H100.", "HSE06 search for a lower electronic state in our DFT code, 6 runs (108 atoms): 54 to 81 s each on one H100.", "r²SCAN+rVV10 search for a lower electronic state in our DFT code, 7 runs (108 atoms): 520 to 1,933 s each on 16 vCPUs (AMD EPYC, AMD EPYC 9755, Intel Xeon).", "screened hybrid single point in our DFT code (108 atoms): 31 s on one H200.", "screened hybrid single point with a search for a lower electronic state in our DFT code, 5 runs (108 atoms): 50 to 186 s each on one H100.", "rev-vdW-DF2 single point in our DFT code (108 atoms): 26 s on 16 vCPUs (AMD EPYC).", "rev-vdW-DF2 relaxation with a search for a lower electronic state in our DFT code, 5 runs (108 atoms): 207 to 544 s each on 16 vCPUs (Intel Xeon).", "r²SCAN+rVV10 spin–orbit single point in our DFT code (108 atoms): 15 s on one H200.", "r²SCAN+rVV10 spin–orbit single point with a search for a lower electronic state in our DFT code, 5 runs (108 atoms): 24 to 56 s each on one H100.", "r²SCAN+rVV10 single point in our DFT code (243 atoms): 141 s on 32 vCPUs (AMD EPYC).", "r²SCAN+rVV10 relaxation in our DFT code, 5 runs (243 atoms): 22 to 41 s each on one H100."]}